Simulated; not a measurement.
{"defect": "a vacancy of O", "passivant": "NH", "place": "0.3 Å into the Si₀.₅Ge₀.₅ from interface 1, strained Si₀.₅Ge₀.₅(001) under SiO₂", "stack": "SiO₂ on strained Si₀.₅Ge₀.₅(001)", "series": ["the passivants of one O vacancy (at O208, a vacancy of O) in a stack of SiO₂ on strained Si₀.₅Ge₀.₅(001), by the passivant", "NH, at the vacancy that O208 leaves in a stack of SiO₂ on Si(001) (model 3), and in stacks of the same bonding, by the channel's share of Ge"], "model": "The clean cell has 208 atoms and is 10.9 × 10.9 Å in the plane. It repeats 18 Å of Si₀.₅Ge₀.₅ and 12 Å of amorphous SiO₂, with no vacuum. In the plane the Si₀.₅Ge₀.₅ has r²SCAN's lattice constant of Si (a = 5.444 Å). The alloy is ordered, but its atoms that bond to the film's anions are all Si, and so are those that bear H. Its band edges are those of a 16-atom cell, which in r²SCAN lay within 0.06 eV (about 10% of the gap) of the mean of six random 64-atom ones. The film is one small, fully bonded network of about 2.2 g/cm³, which stands in for the glass. The channel's atoms with one, two and three bonds to O number 2, 5 and 2 at interface 1, and 2, 5 and 0 at interface 2. The cell has the bonds of a model of SiO₂ on Si(001). That is one of 48 networks that were annealed by switching bonds under a model of springs, with six H atoms on chosen sorts of site. The learned potential PET-MAD relaxed the lowest, and r²SCAN chose among eight for a low energy, a clean gap, a small field in the channel and a usual density. The cell was aged until 47 anneals and pushes with PET-MAD proposed nothing that r²SCAN put 0.01 eV lower. r²SCAN then relaxed its atoms and its period. A real interface has many local structures, and this is only one. The disorder of so small a cell leaves a built-in field of about 0.5 V/nm in the film, in HSE06, which shifts its levels with depth.", "method": "Plane-wave PAW DFT in our DFT code, with waves that fade out about a cutoff of 510 eV and end at 561, the one k-point (¼, ¼, ¼) and 0.01 eV of Gaussian smearing. The meta-GGA r²SCAN and the screened hybrid HSE06 each relaxed all the atoms, at a fixed lattice. The learned potential PET-MAD, which knows no charge, relaxed 46 starts of the bare defect and 78 with the passivant, and proposed their forms. Rough neutral single points, and then the relaxed states' orbitals, suggested which charges could be stable with the Fermi level between about -1.6 and 2.5 eV on HSE06's scale below. No charge past ±4 was tried, nor past ±2 in a cell that differs from the clean one only by an O atom or an added H. r²SCAN relaxed the likeliest forms, and any that were built by rule, with the charge +2, +1 or 0 when bare and 0, −1 or −2 with the passivant. In each charge that the bare defect or the passivated one held, it also relaxed any new form among the lowest two that another learned potential found from those forms and 32 or more distortions. For the bare and the passivated defect that search had two rounds, whose starts and forms are counted together, repeats included. The second had more and other distortions, and handed up to twice as many forms to r²SCAN. HSE06 relaxed the lowest of them, and further starts. Each charge's lowest state was then solved again with a free spin and a search for lower electronic states. A charge counts only if it stays at the defect, and its periodic images are removed by this study's own solution of Komsa and Pasquarello's model for layered dielectrics. The single points are only of the charges that HSE06 holds. So small a cell can't show a shallow level. A layer's band edges are calculated apart, in the same functional on a k-mesh, and lined up by the potential at its inner atoms. They are the bulk material's, and lack a thin layer's confinement, though a monolayer's are those of the lone sheet. A crystal's have r²SCAN's shift from spin–orbit coupling, which nothing else has, and a glass's lie in the tails of its bands. No energy has vibrations or temperature.", "known_errors": "Against 10 measured activation energies of H₂'s reaction with dangling bonds and of the H's loss, with zero-point terms, HSE06 was 0.35 eV off on average (16% of their size). That missed our marks, but beat predicting no change between like cases. The others' mean misses were: HISS 0.36 eV (17%), r²SCAN 0.39 eV (18%). At the Si and Ge of a channel, its barriers counted from H₂ in the gas were on average 0.33 eV too low (21%), and its energies to free an H atom 0.48 eV too high (18%). Some of the measured barriers count from H₂ dissolved in the oxide, which could move that first error by 0.1 eV (6%) either way. Those are all in Si, SiGe, SiC or SiO₂, and no other material's, passivant's or step's energy was checked. r²SCAN's anharmonic X–H stretches were on average 2.6% from 12 measured ones, some of them on free surfaces. That failed our check, as it did no better between like cases than predicting no change. Against 10 measured levels of dangling bonds at Si and SiC under SiO₂, HSE06 was 0.58 eV off on average (28% of the gap). That failed our check, as it did no better between like cases than predicting no change. On Si its +1/0 levels were on average 0.31 eV too low (28%), and its 0/−1 levels 0.13 eV too high (12%). On SiC those of a C adatom over a second-layer C, which may not be the measured centre, were 2.01 eV too high (62%). Against 46 measured levels of main-group defects in bulk crystals, placed in the middle of such stacks' channels, HSE06 gave a value for 43, and was 0.13 eV off on average (7% of the gap). That missed our marks, but beat predicting no change between like cases. Against 24 measured levels of transition metals placed likewise, HSE06 was 0.18 eV off on average (13% of the gap). That passed our check. Against 9 measured levels in insulators, which are less surely assigned, HSE06 gave a value for 7, and was 0.54 eV off on average (8% of the insulator's calculated gap), mostly too low. That missed our marks, but beat predicting no change between like cases. Against 36 measured valence offsets at insulators, HSE06 was 0.73 eV off on average (36% of their size), mostly too low. That missed our marks, but beat predicting no change between like cases. HSE06's isotropic hyperfine couplings were a median of 22% from 9 measured ones. That missed our marks, but beat predicting no change between like cases. This stack's HSE06 barrier for electrons from Si₀.₅Ge₀.₅ into amorphous SiO₂, as a mean over its interfaces, is 0.70 eV (23%) under one laboratory's measurement. A 4×4 k-mesh moved r²SCAN's formation energies of seven defects by up to 0.03 eV (about 1%) in a stack on Si that is 12 Å wide, and a Si vacancy's by 0.18 eV (about 5%) in one of 11 Å. The search for forms had one round unless the method says two, and it can miss a lower one, above all in a glass. After one round, a harder search put some charge over 0.1 eV lower in r²SCAN in 18 of 70 random defects, by 0.55 eV on average (19% of those formation energies) and up to 1.3. After two, a third round did so in 8 of 50 others, by 0.47 eV on average (23% of those formation energies) and up to 1.0. A state with fewer than two unpaired electrons had our DFT code's light search for lower electronic states, and its standard one lowered none of 180 such states. In 139 defects, VASP's r²SCAN levels on the same structures differed by 0.02 eV on average (0.8% of the first layer's HSE06 gap). In 73 cases drawn at random, a wider search from another seed found a passivated form over 0.1 eV lower in r²SCAN for 21, by up to 3.44 eV (74% of its binding energy). In 69 cases, VASP's r²SCAN binding energy on the same structures differed by 0.03 eV on average (0.5%).", "notes": ["In HSE06's charge −1 the group has come apart, as H210 has left it.", "In HSE06's charge −2 the group has come apart, as H210 has left it.", "Bare: Other charges were tried only in r²SCAN, which gave none that HSE06 took up. This cell can't show a shallow level.", "With the passivant: In HSE06's charge −1 and −2 the defect's rebonding has left Si94 short of a bond, about 5 Å away and 2.4 Å into the Si₀.₅Ge₀.₅ from interface 1, strained Si₀.₅Ge₀.₅(001) under SiO₂. In charge −1 an unpaired electron is centred there. A carrier on such an atom counts as staying at the defect, but the place given and the model of the images don't follow it there. ", "With the passivant: The defect may have further levels in its own layer's wider gap, since a charge whose orbital lies in the bands of Si₀.₅Ge₀.₅ can't be kept on it here.", "With the passivant: At a level outside the gap of Si₀.₅Ge₀.₅, one of the two charges would in time give its carrier to those bands. It stays at the defect here, since this thin cell's gap is wider or its own atoms hold it."], "conventions": "Edges, levels and orbitals count from each functional's own valence edge of Si₀.₅Ge₀.₅, where that layer comes nearest to the bare defect. A built-in field makes that edge vary with depth, which moves any energy that changes the charge. A binding energy is what it takes to remove the passivant, and a reaction energy is negative where passivation gives energy off. An energy at an edge or at mid-gap has the Fermi level there in Si₀.₅Ge₀.₅, and each defect in its lowest held charge. Atoms keep their numbers in the clean stack, added ones follow those, and z runs across the layers. Each near atom is at its periodic image nearest the defect, so a bond may cross the cell's edge. An IAO charge is an atom's charge in our DFT code's intrinsic atomic orbitals.", "band_edges_eV": {"HSE06": {"Si₀.₅Ge₀.₅": {"valence": 0.0, "conduction": 0.74}, "amorphous SiO₂": {"valence": -3.99, "conduction": 3.48}}, "HISS": {"Si₀.₅Ge₀.₅": {"valence": 0.0, "conduction": 0.98}, "amorphous SiO₂": {"valence": -4.53, "conduction": 4.01}}, "TASK": {"Si₀.₅Ge₀.₅": {"valence": 0.0, "conduction": 0.72}, "amorphous SiO₂": {"valence": -3.81, "conduction": 4.69}}, "r²SCAN": {"Si₀.₅Ge₀.₅": {"valence": 0.0, "conduction": 0.42}, "amorphous SiO₂": {"valence": -3.38, "conduction": 2.99}}, "G₀W₀ from HSE06, in the bulk crystal, on HSE06's scale, with no like correction to the defect's levels": {"known_error": "G₀W₀'s edges aren't shown to be better than the hybrids'. It has no vertex terms or vibrations, its gap of Si is 1.41 eV, or 26% over the 1.12 measured at room temperature, and a start from r²SCAN made seven crystals' gaps 6 to 15% narrower.", "Si₀.₅Ge₀.₅": {"valence": -0.55, "conduction": 0.43}}}, "binding_energy_eV": {"against a free NH radical": {"with both in charge 0": {"HSE06": 6.09, "HISS": 6.29, "r²SCAN": 6.21}, "at the valence edge": {"HSE06": 6.09, "HISS": 6.29, "r²SCAN": 6.21}, "at mid-gap": {"HSE06": 6.09, "HISS": 6.29, "r²SCAN": 6.21}, "at the conduction edge": {"HSE06": 6.09, "HISS": 6.29, "r²SCAN": 6.21}}}, "reaction_energy_at_mid-gap_eV": {"exchanging atoms with N₂ molecules and H₂ molecules": {"HSE06": -2.62, "HISS": -2.99, "r²SCAN": -2.75}, "from NH₃, giving off H₂": {"HSE06": -1.51, "HISS": -1.76, "r²SCAN": -1.76}}, "effect on the gap of Si₀.₅Ge₀.₅": {"bare, it is neutral across the gap; with the passivant, it is neutral across the gap": ["HSE06", "HISS", "TASK", "r²SCAN"]}, "lowest_held_charges_as_the_Fermi_level_rises_through_that_gap": {"bare": {"HSE06": ["0"], "HISS": ["0"], "TASK": ["0"], "r²SCAN": ["0"]}, "passivated": {"HSE06": ["0"], "HISS": ["0"], "TASK": ["0"], "r²SCAN": ["0"]}}, "charge_transition_levels_eV": {"bare": "No deep level was found.", "passivated": {"0/−1, which are never the lowest together in HSE06": {"HSE06": 3.44, "HISS": 3.76, "TASK": 3.08, "r²SCAN": 2.95}, "0/−2": {"HSE06": 2.01, "HISS": 2.35, "TASK": 1.76, "r²SCAN": 1.65}, "−1/−2, which are never the lowest together in HSE06": {"r²SCAN": 0.36}}}, "agreement_of_the_functionals": {"spread_of_the_binding_energy_at_mid-gap": "0.20 eV, or 3% of HSE06's binding energy", "all_give_the_reaction_with_the_elements_one_sign": true}, "bare_at_mid-gap_in_HSE06": [{"charge": "0", "net_spin_moment_mu_B": 0, "atoms": [{"atom": "Si99", "bonds_angstrom": {"O190": 1.657, "Si92": 2.361, "Ge91": 2.398, "Si98": 2.613}, "bond_angles_degrees": [99.5, 102.9, 105.4, 107.1, 111.6, 127.8], "iao_charge_in_the_clean_stack": 1.11}, {"atom": "Si98", "bonds_angstrom": {"O203": 1.658, "Ge95": 2.321, "Si90": 2.322, "Si99": 2.613}, "bond_angles_degrees": [96.2, 102.0, 108.2, 109.8, 111.8, 128.6], "iao_charge_in_the_clean_stack": 1.08}], "distances_across_the_defect_angstrom": {"Si99–Si98": 2.61}, "new_bonds_angstrom": {"Si98–Si99": 2.61}, "largest_move_of_a_host_atom_angstrom": {"within 5 Å": 0.28, "beyond": 0.21}, "included_correction_for_periodic_images_eV": 0.0}], "passivated_in_HSE06": [{"charge": "0", "net_spin_moment_mu_B": 0, "atoms": [{"atom": "N209", "bonds_angstrom": {"H210": 1.015, "Si99": 1.721, "Si98": 1.727}, "bond_angles_degrees": [112.0, 113.4, 133.8], "iao_charge": -1.02}, {"atom": "H210", "bonds_angstrom": {"N209": 1.015}, "iao_charge": 0.33}], "new_bonds_angstrom": {"Si98–N209": 1.73, "Si99–N209": 1.72, "N209–H210": 1.02}, "largest_move_of_a_host_atom_angstrom": {"within 5 Å": 0.08, "beyond": 0.06}, "included_correction_for_periodic_images_eV": 0.0, "near_atoms_angstrom": {"H210": [0.1, 0.12, 0.48], "N209": [-0.1, -0.12, -0.48], "Si99": [-1.39, 0.81, -1.14], "Si98": [1.06, -1.21, -1.16], "O190": [-2.12, 1.48, 0.15], "O203": [1.88, -1.86, 0.09], "O200": [1.55, 1.74, 1.53], "O108": [-0.9, -3.16, -0.84], "Si105": [2.13, 2.75, 0.36], "Si92": [-0.41, 2.38, -2.58], "Ge95": [2.63, -0.1, -2.42], "Si90": [-0.18, -2.78, -2.32], "O183": [-0.14, 1.48, 3.49], "O166": [-1.57, -0.81, 3.39], "Ge91": [-2.95, -0.4, -2.46], "Si117": [1.39, 1.89, 3.14], "O157": [0.09, -2.8, 2.98], "Ge84": [1.07, 1.05, -3.9], "Si126": [-0.85, 0.3, 4.32]}}, {"charge": "−1", "net_spin_moment_mu_B": 1, "atoms": [{"atom": "N209", "bonds_angstrom": {"Si99": 1.633, "Si98": 1.636}, "bond_angles_degrees": [140.1], "iao_charge": -1.12}, {"atom": "H210", "bonds_angstrom": {"Si102": 1.487}, "iao_charge": -0.07}, {"atom": "Si94", "bonds_angstrom": {"Si85": 2.316, "Si101": 2.324, "Ge86": 2.349}, "bond_angles_degrees": [104.5, 114.5, 119.5], "iao_charge": -0.1, "iao_charge_in_the_clean_stack": -0.1}, {"atom": "Si102", "bonds_angstrom": {"H109": 1.473, "H210": 1.487, "Si97": 2.3, "Ge91": 2.369}, "bond_angles_degrees": [99.4, 106.1, 107.8, 109.7, 112.5, 119.3], "iao_charge": 0.11, "iao_charge_in_the_clean_stack": 0.01}], "new_bonds_angstrom": {"Si98–N209": 1.64, "Si99–N209": 1.63, "Si102–H210": 1.49}, "broken_bonds_angstrom": {"Si94–Si102": 3.34}, "largest_move_of_a_host_atom_angstrom": {"within 5 Å": 0.91, "beyond": 0.12}, "hirshfeld_spins": {"Si94": 0.49}, "hyperfine_couplings_MHz": [{"atom": "Si94", "isotope": "Si-29", "isotropic": -253.0, "principal_values": [-386.4, -186.8, -185.7]}, {"atom": "H210", "isotope": "H-1", "isotropic": 59.1, "principal_values": [58.2, 58.5, 60.7]}, {"atom": "Si102", "isotope": "Si-29", "isotropic": -52.4, "principal_values": [-56.5, -51.6, -49.1]}, {"atom": "Ge77", "isotope": "Ge-73", "isotropic": -21.0, "principal_values": [-24.7, -19.5, -18.8]}], "localised_orbitals": [{"eV": -1.5, "spin": "up", "filling": 1.0, "share_on_the_near_atoms": 0.41, "largest_shares": {"N209": 0.25}}, {"eV": -1.5, "spin": "down", "filling": 1.0, "share_on_the_near_atoms": 0.41, "largest_shares": {"N209": 0.25}}], "included_correction_for_periodic_images_eV": 0.04}, {"charge": "−2", "net_spin_moment_mu_B": 0, "atoms": [{"atom": "N209", "bonds_angstrom": {"Si98": 1.635, "Si99": 1.635}, "bond_angles_degrees": [140.1], "iao_charge": -1.13}, {"atom": "H210", "bonds_angstrom": {"Si102": 1.5}, "iao_charge": -0.12}, {"atom": "Si94", "bonds_angstrom": {"Si101": 2.324, "Si85": 2.336, "Ge86": 2.374}, "bond_angles_degrees": [96.1, 104.2, 108.4], "iao_charge": -0.34, "iao_charge_in_the_clean_stack": -0.1}, {"atom": "Si102", "bonds_angstrom": {"H109": 1.462, "H210": 1.5, "Si97": 2.293, "Ge91": 2.373}, "bond_angles_degrees": [97.3, 101.1, 104.9, 110.1, 111.5, 126.8], "iao_charge": 0.12, "iao_charge_in_the_clean_stack": 0.01}], "new_bonds_angstrom": {"Si98–N209": 1.63, "Si99–N209": 1.64, "Si102–H210": 1.5}, "broken_bonds_angstrom": {"Si94–Si102": 3.12}, "largest_move_of_a_host_atom_angstrom": {"within 5 Å": 1.09, "beyond": 0.21}, "included_correction_for_periodic_images_eV": 0.06}], "hydrogen's_vibrations_in_r²SCAN": {"charge": "0", "stretches_with_only_that_bond's_atoms_moving_per_cm": [{"bond": "N209–H210", "length_angstrom": 1.016, "with_H": {"harmonic": 3501, "anharmonic_fundamental": 3358}, "with_D": {"harmonic": 2558, "anharmonic_fundamental": 2481}}]}, "higher_forms_with_the_passivant": {"charge 0": {"r²SCAN": [{"eV_higher": 0.8, "net_spin_moment_mu_B": 0, "new_bonds_angstrom": {"Si90–Si97": 2.36, "Si98–O108": 1.62, "Si98–N209": 1.72, "Si99–N209": 1.74, "N209–H210": 1.02}, "broken_bonds_angstrom": {"Si90–Si98": 2.98, "Si97–O108": 3.37}}, {"eV_higher": 1.17, "net_spin_moment_mu_B": 0, "new_bonds_angstrom": {"Si90–O203": 1.63, "Si98–Si123": 2.4, "Si98–N209": 1.75, "Si99–N209": 1.76, "N209–H210": 1.02}, "broken_bonds_angstrom": {"Si90–Si98": 2.96, "Si123–O203": 3.18}}, {"eV_higher": 2.57, "net_spin_moment_mu_B": 0, "new_bonds_angstrom": {"Si94–H109": 1.64, "Si98–N209": 1.64, "Si99–N209": 1.63, "Si102–H210": 1.47}, "broken_bonds_angstrom": {"Si94–Si102": 3.08}}]}}, "run_times": ["r²SCAN relaxation in our DFT code, 12 runs (207 to 208 atoms): 57 to 494 s each on 16 vCPUs (AMD EPYC, Intel Xeon).", "search of the defect's forms with the learned potential PET-MAD, 4 runs (207 to 209 atoms): 253 to 774 s each on 16 vCPUs (AMD EPYC).", "r²SCAN single point with a search for lower states in our DFT code, 2 runs (207 to 208 atoms): 113 to 159 s each on 16 vCPUs (AMD EPYC).", "r²SCAN rough single points on the proposed forms in our DFT code, 8 runs (207 to 209 atoms): 31 to 339 s each on 16 vCPUs (AMD EPYC, AMD EPYC 9755, Intel Xeon).", "relaxations with a learned potential, and not DFT, 6 runs (207 to 209 atoms): 4 to 12 s each on one shared H100.", "HSE06 relaxation in our DFT code (208 atoms): 292 s on 16 vCPUs (AMD EPYC).", "HSE06 single point with a search for lower states in our DFT code, 2 runs (207 to 208 atoms): 31 to 32 s each on one H200.", "HSE06 relaxation in our DFT code (207 atoms): 20 s on one H200.", "HISS single point with a search for lower states in our DFT code (207 atoms): 59 s on one H200.", "HISS single point with a search for lower states in our DFT code, 4 runs (208 to 209 atoms): 48 to 66 s each on one H100.", "TASK single point with a search for lower states in our DFT code, 2 runs (207 to 208 atoms): 99 to 202 s each on 16 vCPUs (AMD EPYC).", "r²SCAN relaxation in our DFT code, 15 runs (208 to 209 atoms): 12 to 20 s each on one H100.", "r²SCAN single point with a search for lower states in our DFT code, 3 runs (209 atoms): 12 to 14 s each on one H100.", "HSE06 relaxation in our DFT code, 3 runs (209 atoms): 16 to 31 s each on one H100.", "HSE06 single point with a search for lower states in our DFT code, 3 runs (209 atoms): 34 to 38 s each on one H100.", "TASK single point with a search for lower states in our DFT code, 3 runs (209 atoms): 12 to 14 s each on one H100.", "r²SCAN displacements of hydrogen in our DFT code (209 atoms): 360 s on 16 vCPUs (AMD EPYC 9755)."]}